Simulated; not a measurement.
{"formula": "FeF3", "space_group": "Fd-3m", "property": "Bader charges", "method": {"name": "r²SCAN+U (U = 2.5 eV on Fe), with Bader's analysis of the density", "program": "our DFT code", "known_error": "In our tests on over 100 crystals, our DFT code's and VASP's mean charges of an element differed by 0.01 e in the median, and by about 0.3 e at most, in perchlorates, where our DFT code's match a calculation with all the electrons."}, "notes": ["A Bader charge is not an oxidation state: in a salt it's usually smaller, and in an alloy it also counts how the atoms share the space.", "Our own script averages the atoms' charges, and gives any maximum of the density on a bond between two like atoms of a non-metal or metalloid to those atoms.", "The remaining notes are on the crystal's structure and ground state.", "A real form can lie above another if it is made at high pressure or temperature. DFT can also misrank two forms, as r²SCAN puts rutile above anatase, and hcp Co above bcc.", "In our tests on five chlorides and bromides, the gap in r²SCAN with a U was up to 1.5 eV too narrow. We have tested no fluoride, whose gap may be several eV too narrow.", "r²SCAN+U can choose the wrong magnetic order, or give one to a crystal that really has none."], "caution": "The crystal's structure or ground state is in some doubt; see the notes after the results.", "structure": {"origin_choice": 2, "cell": {"a": 10.363}, "sites": [["Fe", "16c", 0, 0, 0], ["F", "48f", 0.3106, 0.125, 0.125]], "relaxed_in": "r²SCAN+U (U = 2.5 eV on Fe)", "starting_structure": "a measured one from the Crystallography Open Database"}, "values": {"mean_charges_e": {"Fe": 2.18, "F": -0.73}, "mean_basin_volumes_Å3": {"Fe": 7.2, "F": 14.8}}, "ground_state": {"method": "r²SCAN+U", "program": "our DFT code", "energy_above_hull_meV_per_atom": 31, "magnetic_order": "antiferromagnetic"}, "notes_on_the_results": {"notes": ["The basins leave out 26% of the cell, where the density is under 0.001 electrons per bohr³.", "The remaining notes are on the crystal's structure and ground state.", "The crystal lies 31 meV per atom above another structure of this formula, a measured one (COD 1000476) in space group R-3c.", "In its magnetic order, a distortion shifts atoms by up to 0.01 Å, which is averaged out in the structure that is given."]}, "run_times": {"this_property": ["Our DFT code, r²SCAN+U single point with Bader charges (32 atoms, 72 k-points, spin-polarised): 37 s on 16 vCPUs (AMD EPYC)."]}}